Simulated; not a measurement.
{"formula": "WRh2Ir", "space_group": "Amm2", "property": "optical response and colour of a metal", "method": {"name": "r²SCAN", "program": "dft", "known_error": "In our tests on 21 metals, its reflectance near 633 nm missed the measured one by 4 percentage points in the median, but by 19 to 28 in copper, TiN and AuAl₂, and in an earlier test by 38 in VN."}, "notes": ["The spectrum is that of independent particles, without local fields or spin–orbit coupling. The free electrons' damping isn't calculated, but taken as 0.1 eV. The transitions between bands are smeared by 0.1 eV, and their lifetimes, which would smooth peaks and dips, are left out.", "A reflectance is a flat surface's at normal incidence, and the colour is that of its mirror reflection in daylight. They and ε are means over polarisations. The film is free-standing and has that mean ε, and the sunlight is AM1.5G. The sphere is far smaller than the wavelength, and a value for a range is a mean over photon energy.", "The lowest plasmon is taken as the first energy at which ε₁ rises through zero with an ε₂ under 2, or under 5 if that zero is sharp."], "structure": {"cell": {"a": 4.36, "b": 5.487, "c": 9.479}, "sites": [["W", "2a", 0, 0, 0], ["W", "2b", 0.5, 0, 0.332], ["Rh", "2a", 0, 0, 0.5004], ["Rh", "2b", 0.5, 0, 0.8328], ["Rh", "4d", 0, 0.2495, 0.251], ["Ir", "4e", 0.5, 0.2487, 0.5829]], "relaxed_in": "r²SCAN", "starting_structure": "a calculated one from the Open Quantum Materials Database"}, "values": {"unscreened_plasma_energy_of_free_electrons_eV": 4.36, "least_unscreened_plasma_energy_over_polarisations_eV": 4.16, "polarisation_of_plasmon_and_onset": "none, as they are those of the mean ε", "lowest_plasmon_eV": null, "interband_onset_eV": null, "reflectance_percent": {"450 nm": 64, "550 nm": 62, "633 nm": 61, "650 nm": 60}, "permittivity_at_633_nm": {"ε1": 20, "ε2": 41}, "interband_ε2": {"0.5 eV": 61, "0.75 eV": 46, "1 eV": 35, "1.25 eV": 32, "1.5 eV": 34, "2 eV": 42, "3 eV": 43, "5 eV": 11}, "colour_CIELAB": {"L*": 83, "a*": 0, "b*": -2, "C*": 2}, "sunlight_absorbed_by_an_opaque_piece_percent": 38, "daylight_through_a_10_nm_film_percent": 8, "width_of_hyperbolic_range_eV": 0.0, "absorption_of_a_small_sphere_in_water_um2_per_um3": {"400 to 700 nm": 5.6, "700 to 1350 nm": 3.0}, "mean_interband_ε2_from_800_to_2500_nm": 39}, "ground_state": {"method": "r²SCAN", "program": "dft", "energy_above_hull_meV_per_atom": 0, "magnetic_order": "none"}, "notes_on_the_results": {"notes": ["The free electrons' plasma energy is 4.36 eV (4.6 along a, 4.2 along b and 4.3 along c). The mean ε₁ first rises through zero at 0.88 eV, but with an ε₂ of 43 that is too damped to count as a plasmon. The mean ε has no plasmon up to 24 eV.", "Up to 8 eV, the mean ε₂ of the transitions between bands has a local peak of 44 at 2.4 eV. It is already over 1 at 0.3 eV, the lowest energy that is looked at, so no onset is given.", "At 633 nm, depending on the polarisation, it reflects 63% along a, 60% along b and 60% along c, a contrast of 3 points.", "The absorption of a small sphere of it in water has no strong, clear peak between 0.5 and 5 eV, but rises to 37 μm² per μm³ by 5 eV. The sphere's plasmon needs ε₁ near −3.5 and a small ε₂.", "From 2.50 eV to 3.05 eV, ε₁ is negative for one polarisation and positive for another, and that is the widest of several such stretches. But to count as hyperbolic it has to be larger in size than ε₂ in both, and no such range is 0.05 eV wide. Within that stretch it comes nearest at 2.71 eV, where ε is −8.2 + 43i along a, 7.9 + 41i along b and 7.3 + 41i along c."]}, "run_times": {"this_property": ["r²SCAN single point with independent-particle optics (8 atoms, 480 k-points, 120-point k-mesh for the optics, 143 bands, k·p interpolation between the k-points): 93 s on 4 vCPUs (Intel Xeon)."]}}